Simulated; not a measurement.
{"formula": "TlBa3I2", "space_group": "Immm", "property": "relaxed structure and formation energy", "method": {"name": "r²SCAN+rVV10", "program": "our DFT code"}, "notes": ["A learned potential took the relaxation's first steps, and DFT finished it. No distortion of lower symmetry was looked for, except any that an order of spins or orbitals brings, so the crystal may be unstable against one.", "The values with spin–orbit coupling rest on a further run, with no atom moved. All the others leave it out. In our tests on six compounds, our DFT code and VASP differed by 0.01 eV per atom on average in the coupling's effect on the formation energy.", "The hull is built from a list of measured and predicted phases of these elements, in the same method. Most of those were relaxed by a learned potential and then loosely by DFT, which in a few left the potential's cell as it was.", "Without spin–orbit coupling, which lowers free atoms of Tl, Pb, Bi and Po, the cohesive energy is too high.", "The states at the Fermi level are averaged over about 0.1 eV.", "A label such as Ba1 counts that element's sites, in the structure's order.", "Our list of phases has no other structure of this formula, so none was compared."], "values": {"formation_energy_eV_per_atom": -1.274, "energy_above_hull_meV_per_atom": 7, "cohesive_energy_eV_per_atom": 3.26, "band_gap_eV": 0.0, "states_at_fermi_level_per_eV_per_atom": 0.55, "unenhanced_sommerfeld_coefficient_mJ_per_K2_per_mol_of_atoms": 1.29, "density_g_per_cm3": 5.45, "volume_Å3_per_atom": 44.17, "magnetic_order": "none", "formation_energy_with_spin_orbit_eV_per_atom": -1.294, "band_gap_with_spin_orbit_eV": 0.0, "states_at_fermi_level_with_spin_orbit_per_eV_per_atom": 0.63, "dimensions_of_bonding": 3, "is_polar": false, "nearest_neighbours_Å": {"Tl–Ba": 3.41, "Ba–I": 3.54}, "neighbours": {"Tl": "6 Ba (4 at 3.41 and 2 at 3.53 Å) [octahedron, angles 87 to 93°]", "Ba1": "2 Tl at 3.53 Å and 4 I at 3.64 Å", "Ba2": "2 Tl at 3.41 Å and 4 I (2 at 3.54 and 2 at 3.61 Å)", "I": "6 Ba (2 at 3.54, 2 at 3.61 and 2 at 3.64 Å) [IBa₆ octahedron, angles 80 to 99°]"}, "lowest_mixture_of_other_formulas": [{"formula": "TlBa5I4", "space_group": "I4/m", "share_of_atoms": 0.833, "formation_energy_eV_per_atom": -1.427, "structure_is_from": "Alexandria"}, {"formula": "BaTl", "space_group": "Cmcm", "share_of_atoms": 0.167, "formation_energy_eV_per_atom": -0.551, "structure_is_by_analogy": true}], "energy_above_that_mixture_meV_per_atom": 7}, "structure": {"cell": {"a": 4.696, "b": 7.058, "c": 15.992}, "sites": [["Tl", "2a", 0, 0, 0], ["Ba", "2d", 0.5, 0, 0.5], ["Ba", "4j", 0.5, 0, 0.155], ["I", "4i", 0, 0, 0.3262]], "relaxed_in": "r²SCAN+rVV10", "before_relaxation": {"source": "a calculated one from the Alexandria database", "space_group": "Immm", "cell": {"a": 4.766, "b": 7.149, "c": 16.299}, "sites": [["Tl", "2a", 0, 0, 0], ["Ba", "2d", 0.5, 0, 0.5], ["Ba", "4j", 0.5, 0, 0.1544], ["I", "4i", 0, 0, 0.3259]]}}, "notes_on_the_results": {"notes": ["Through its 4 I, Ba1 shares edges with 4 Ba, and corners with 12 Ba (Ba–I–Ba 86 to 180°). Through its 4 I, Ba2 shares edges with 5 Ba, and corners with 10 Ba (Ba–I–Ba 81 to 180°). That count leaves out Tl.", "The formation energy is relative to hcp Tl, bcc Ba and solid I₂.", "The relaxed crystal is itself among the listed phases, one from Alexandria.", "No lower state came from starting with parallel or opposed spins."], "on_the_method": {"known_error": "On compounds with a large volume per atom in our tests, it missed measured formation enthalpies by 0.06 eV per atom and volumes by 1.7% on average. Its competing phases and elements may have used any of our builds. Put on one zero, their energies agreed within 0.13 meV per atom in nine of ten, but about one magnetic run in fifty ended in another state."}}, "run_times": {"relaxation_and_ground_state": ["The learned potential PET-MAD, first guess at the structure, which DFT may not use (6 atoms): 17 s on 4 vCPUs (AMD EPYC).", "Our DFT code, r²SCAN+rVV10 single point, 7 runs (6 atoms): from 11 s (144 k-points, light settings) to 25 s (48 k-points, spin-polarised) on 4 vCPUs (Intel Xeon), summing to 2.0 min.", "Our DFT code, r²SCAN+rVV10 single point, 4 runs (12 atoms, spin-polarised, light settings): from 14 s to 34 s (both of those: 72 k-points) on 16 vCPUs (Intel Xeon), summing to 92 s.", "Our DFT code, r²SCAN+rVV10 relaxation, 2 runs (6 atoms): 10 s (160 k-points, 6 steps) and 15 s (432 k-points, 4 steps) on 16 vCPUs (Intel Xeon).", "Our DFT code, r²SCAN+rVV10 single point with band energies (6 atoms, 200 k-points, bands at 175 k-points): 14 s on 16 vCPUs (Intel Xeon).", "Our DFT code, r²SCAN+rVV10 single point with density of states (6 atoms, 72 k-points, 576-point k-mesh for the density of states): 8 s on 16 vCPUs (Intel Xeon).", "Our DFT code, r²SCAN+rVV10+SOC single point with density of states (6 atoms, 72 k-points, 576-point k-mesh for the density of states): 21 s on 16 vCPUs (Intel Xeon).", "Together these used 52 vCPU-minutes."]}}